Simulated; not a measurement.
{"formula": "KNbV2O8", "space_group": "Pnma", "property": "refractive index and optical absorption", "method": {"name": "r²SCAN by independent particles, moved to HSE06's gap, without excitons, local fields, phonons or spin–orbit coupling", "program": "dft", "known_error": "In our tests on 54 crystals with direct gaps over 1.2 eV, it missed the refractive index measured below the gap by 3% on average, while Abbe numbers were about a quarter too high, and absorption near the edge was often only half the measured."}, "notes": ["The onsets share the error of HSE06's gap. In our tests on 25 oxides of early transition metals to which it gave 2 to 4 eV, HSE06 missed the measured gap, mostly an edge of absorption, by 0.4 eV on average, and was usually too wide.", "Coordinates of k are in the reciprocal axes of the conventional cell.", "The remaining notes are on the crystal's structure and ground state.", "In a chromate or an alkali metal's vanadate, the gap in r²SCAN can be too wide, as four were by 15 to 23% in our tests."], "structure": {"cell": {"a": 15.12, "b": 5.585, "c": 8.62}, "sites": [["K", "4c", 0.1263, 0.25, 0.0488], ["Nb", "4c", 0.3793, 0.25, 0.1784], ["V", "4c", 0.2113, 0.25, 0.4769], ["V", "4c", 0.4757, 0.25, 0.7867], ["O", "4c", 0.1301, 0.25, 0.3571], ["O", "4c", 0.3105, 0.25, 0.3699], ["O", "4c", 0.3923, 0.25, 0.6706], ["O", "4c", 0.443, 0.25, 0.9788], ["O", "8d", 0.0425, 0.0019, 0.76], ["O", "8d", 0.2036, 0.5072, 0.5905]], "relaxed_in": "r²SCAN", "starting_structure": "a calculated one from the Materials Project"}, "values": {"refractive_index_at_long_wavelengths": 2.05, "electronic_permittivity": 4.22, "refractive_index_at_589_nm": 2.14, "refractive_index_at_589_nm_by_polarisation": {"along a": 2.14, "along b": 2.12, "along c": 2.15}, "birefringence_at_long_wavelengths": 0.036, "birefringence_at_589_nm": 0.032, "abbe_number": 18, "onset_of_direct_absorption_at_1_per_μm_eV": 4.04, "onset_above_band_gap_eV": 0.1, "onset_of_direct_absorption_at_10_per_μm_eV": 4.21, "direct_absorption_at_589_nm_per_μm": 0, "efficiency_of_an_ideal_solar_cell_0.5_μm_thick_by_direct_absorption_percent": 0.0}, "ground_state": {"method": "r²SCAN", "program": "dft", "energy_above_hull_meV_per_atom": 0, "magnetic_order": "none"}, "notes_on_the_results": {"notes": ["Every transition is moved up by 1.04 eV, which makes the least direct gap 4.00 eV, as in HSE06. The band gap in HSE06 is 3.95 eV, and without phonons nothing is absorbed between the two.", "The transition across r²SCAN's least direct gap, at a point near k = (0, 0.3, 0), is weak: its Kane energy 2|p|²/m is 0.02 eV, as a mean over polarisations (0.00 along a, 0.05 along b and 0.00 along c). The first transition at that point whose mean Kane energy is 1 eV or more lies 1.23 eV higher.", "The polarisations' onsets lie close together: their spread, from where one reaches 1 per μm to where all do, is 0.04 eV.", "Up to 11 eV, the mean ε₂, smoothed by 0.1 eV, has a peak of 7.0 at 5.8 eV."]}, "run_times": {"this_property": ["HSE06 single point with band energies (48 atoms, 18 k-points, bands at 11 k-points): 74 s on 32 vCPUs (AMD EPYC).", "r²SCAN single point with independent-particle optics (48 atoms, 30 k-points, 403 bands, k·p interpolation between the k-points): 88 s on 16 vCPUs (AMD EPYC).", "r²SCAN single point with independent-particle optics (48 atoms, 30 k-points, 1 k-point for the optics, 137 empty bands): 44 s on 16 vCPUs (AMD EPYC).", "Together these used 75 vCPU-minutes."]}}